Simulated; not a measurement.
{"formula": "Ra2BiAmO6", "space_group": "C2/m", "property": "magnetic ground state among collinear orders", "method": {"name": "r²SCAN", "program": "dft", "known_error": "On compounds of Ce, Yb and the actinides in our tests, it told rightly whether a magnet has a net moment or is an antiferromagnet in 29 of 41, and gave moments to 30 of 43 that have no magnetic order."}, "notes": ["The moments are spins alone, and a site's is that within a sphere whose radius is about 0.4 of its atom's shortest bond.", "A label such as O1 counts that element's sites, in the structure's order.", "The values with spin–orbit coupling rest on a further run, with no atom moved and the spins started along c. All the others leave it out.", "Nearly all the compounds of Am and Ra from which the hull is built are copies of like elements' compounds, so a missing competing phase is likelier than usual.", "A partly filled 5f shell has several states in r²SCAN, and a calculation can end in one that is up to 0.1 eV per atom above the lowest, with another gap and another ranking of the magnetic orders. In our tests against measurement, r²SCAN bound trivalent americium too weakly, by about 0.8 eV for each Am atom, and tetravalent by 0.4. So it can make americium divalent where it really isn't.", "The moments on americium are the spins alone, without the orbital moment. In trivalent americium, the usual kind, the orbital moment cancels the spin, so americium may really have no moment.", "The fillings of the 5f orbitals in these states weren't compared, so some of the difference between them may not be a coupling of the spins.", "r²SCAN puts the filled 5f levels of americium too high and the empty ones too low, so the real gap may be much wider than r²SCAN's, as it was by 1.5 to 2 eV in our tests of three dioxides."], "caution": "Some of these results are doubtful; see the notes after them.", "values": {"magnetic_order": "antiferromagnetic", "kind_of_order_is_decided_in_this_method": true, "net_moment_μB_per_formula_unit": 0.0, "site_moments_μB": {"Am": [4.24, -4.24], "O1": [0.07, -0.07], "O2": [0.07, -0.07]}, "with_spin_orbit": {"sizes_of_spin_moments_μB": {"Am": 4.01}}, "without_it_on_the_same_k_points": {"sizes_of_spin_moments_μB": {"Am": 4.24}}, "list_of_orders": [{"order": "the ground state's order (spins opposed in 2/5 of the Am–Am pairs at 6.25 Å and all at 6.29 Å)", "energy_meV_per_magnetic_atom": -81}, {"order": "spins opposed in 3/5 of the Am–Am pairs at 6.25 Å and none at 6.29 Å", "energy_meV_per_magnetic_atom": -79}, {"order": "spins opposed in 3/5 of the Am–Am pairs at 6.25 Å and all at 6.29 Å", "energy_meV_per_magnetic_atom": -34}, {"order": "spins opposed in 4/5 of the Am–Am pairs at 6.25 Å and none at 6.29 Å", "energy_meV_per_magnetic_atom": -34}, {"order": "parallel spins", "energy_meV_per_magnetic_atom": 0}]}, "structure": {"cell": {"a": 10.837, "b": 6.245, "c": 6.279, "beta": 125.47}, "sites": [["Ra", "4i", 0.2498, 0, 0.752], ["Bi", "2a", 0, 0, 0], ["Am", "2d", 0, 0.5, 0.5], ["O", "4i", 0.2582, 0, 0.3024], ["O", "8j", 0.024, 0.2573, 0.7654]], "relaxed_in": "r²SCAN", "starting_structure": "a guess, made by putting other elements into another crystal's structure, with its cell estimated from like compounds, by learned potentials and a fit to DFT's volumes"}, "ground_state": {"method": "r²SCAN", "program": "dft", "energy_above_hull_meV_per_atom": 0}, "notes_on_the_results": {"notes": ["By their coarse meshes of k-points, the list's energies can be several meV off.", "One compound that might be among its lowest competing phases, Ra₁₀Bi₉AmO₃₀ (structure by analogy, space group P-1, with 50 atoms in its primitive cell), went uncalculated, so the energy above the hull may be too low.", "Spins are opposed in 2/5 of the Am–Am pairs at 6.25 Å and in all at 6.28 Å. With its spins parallel, the net moment is 4.00 μB per formula unit, which counts the spin outside the spheres too.", "This is the lowest state found from six collinear starts. The list's distances and energies, per Am, are from rougher runs with fewer k-points, on the structure relaxed from parallel spins. With the two compared states relaxed and with the full k-points, this state lies 91 meV per Am below parallel spins."]}}